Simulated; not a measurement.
{"series": "Knocking atoms off bare monoclinic HfO₂(-111), then modified (added HCl: 14 in the cell, or 10.7 per nm²), along the normal", "what_changes": "the kicked atoms", "about": "These values are gathered from the members' own records, and the series may have further members that aren't given here. A pair of members is compared in the methods that have both. The methods disagree on it if two put it in opposite orders, each by more than any stated margin, and it's otherwise too close to tell if one is within that margin. Signs are counted likewise. A percentage is null where the mean size is within the margin. Agreement between methods doesn't show that they're right.", "quantities": [{"quantity": "the least kick that takes it off, in eV", "methods_and_checks": ["Molecular dynamics in r²SCAN in VASP, on few k-points, with each threshold found to within 3%. Where surfaces are compared, each has one site, chosen for its few bonds to the host, and beside a foreign atom if any is. It needn't be the easiest site. A group's atoms all get the same velocity, and the threshold for a recoil of just one of them could be quite different. A sample was searched again in other functionals. Three thresholds in r²SCAN were checked against electron-beam damage. A threshold's largest part is the energy to free an atom, which was checked by 24 elements' cohesive energies, without zero-point or spin–orbit terms. In r²SCAN those are a mean of 0.36 eV (6%) off, and the differences between elements 0.51 eV (25%), of which 94% have the right sign. The three thresholds meet the marks that were set beforehand, and those differences miss theirs, of 20%. Neither check has a surface of this sort, so it's unchecked."], "members": [{"member": "HCl from atom 110, with 0 bonds to the rest", "note": "Its own record lists doubts.", "r²SCAN": 0.408}, {"member": "HfCl₅ from atom 106, with 1 bond to Cl", "note": "HfCl₅(ClH)(OH₃) leaves. Its own record lists doubts.", "r²SCAN": 1.71}]}, {"quantity": "the frozen removal energy, in eV", "methods_and_checks": ["In VASP, on few k-points. The energy to take the kicked atoms far away with every atom frozen, theirs and the slab's, as single points on the r²SCAN structure. The slab and the free atoms are each neutral, and each the lowest that a few starting spins led to. The other methods start from r²SCAN's electronic states, and only rVV10 has long-range dispersion. Nothing relaxes, so it's more than a desorption energy. It can't be measured."], "members": [{"member": "HCl from atom 110, with 0 bonds to the rest", "note": "Its own record lists doubts.", "r²SCAN": 0.4, "r²SCAN+rVV10": 0.57, "PBEsol": 0.37, "RPBE": 0.09, "HSE06": 0.28}, {"member": "HfCl₅ from atom 106, with 1 bond to Cl", "note": "Its own record lists doubts.", "r²SCAN": 6.95, "r²SCAN+rVV10": 7.43, "PBEsol": 6.56, "RPBE": 5.46, "HSE06": 7.02}], "agreement": {"margin": 0.1, "all methods": {"on_each_member's_sign": {"agree": 1, "disagree": 0, "too_close_to_tell": 1}, "on_each_pair's_order": {"agree": 1, "disagree": 0}}, "r²SCAN+rVV10 against r²SCAN": {"on_each_member's_sign": {"agree": 2, "disagree": 0}, "on_each_pair's_order": {"agree": 1, "disagree": 0}, "mean_difference": 0.325, "mean_absolute_difference_as_percent_of_the_mean_size": 8.8, "mean_absolute_difference_in_changes_between_members_as_percent_of_their_mean_size": 4.7}, "PBEsol against r²SCAN": {"on_each_member's_sign": {"agree": 2, "disagree": 0}, "on_each_pair's_order": {"agree": 1, "disagree": 0}, "mean_difference": -0.21, "mean_absolute_difference_as_percent_of_the_mean_size": 5.7, "mean_absolute_difference_in_changes_between_members_as_percent_of_their_mean_size": 5.5}, "RPBE against r²SCAN": {"on_each_member's_sign": {"agree": 1, "disagree": 0, "too_close_to_tell": 1}, "on_each_pair's_order": {"agree": 1, "disagree": 0}, "mean_difference": -0.9, "mean_absolute_difference_as_percent_of_the_mean_size": 24.5, "mean_absolute_difference_in_changes_between_members_as_percent_of_their_mean_size": 18.0}, "HSE06 against r²SCAN": {"on_each_member's_sign": {"agree": 2, "disagree": 0}, "on_each_pair's_order": {"agree": 1, "disagree": 0}, "mean_difference": -0.025, "mean_absolute_difference_as_percent_of_the_mean_size": 2.6, "mean_absolute_difference_in_changes_between_members_as_percent_of_their_mean_size": 2.9}}}]}